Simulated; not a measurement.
{"material": "amorphous La₀.₉Si₀.₁O₁.₅₅ on GaN", "family": "amorphous insulators on GaN and silicon carbide", "design": {"channel": "GaN", "host": "La", "guest": "Si", "share": 0.1, "nitrogen": 0}, "what": "one periodic stack of amorphous La₀.₉Si₀.₁O₁.₅₅ and GaN(0001), with two interfaces", "formula": "Ga120La34H18N120O68Si4", "method": "Quenched from the melt with the learned potential PET-MAD, and partly relaxed in r²SCAN with the channel's inner planes held. The barriers use this stack's line-up, HSE06 edges for the channel, and dielectric-dependent PBE0 edges for the vibrating glass. The channel is two mirrored halves, whose backs are capped with hydrogen and face each other across a gap.", "check_against_measurements": {"summary": "Barriers for holes were compared with 18 photoemission values from three groups, mostly of simple oxides on GaN. A change of insulator within one group's values was 0.63 eV off, against 1.03 eV for predicting no change, but among the metal oxides alone it was hardly better than predicting no change. Barriers for electrons failed the same check (1.6 eV off, no better than no change), and oxynitrides, the interface's own dipole and the other properties are unchecked.", "properties": {"barrier for holes": {"bar": "missed, with an error in a change of 0.63 eV, where 0.5 was allowed and predicting no change gives 1.03", "least_change_taken_as_resolved": "0.65 eV"}}, "failed": {"barrier for electrons": "an error in a change of 1.63 eV, against a bar of 0.50 and 1.60 for predicting no change"}}, "known_limit": "Against 12 measured cases on GaN and SiC, ten of this method's conduction edges were within about 0.8 eV, as often high as low. MgO's was about 3 eV too low, and that of an oxide of Al and Ti 1.5 eV too high. So a change in the barrier for electrons between insulators was no better than predicting none.", "caveats": ["By our own rule, a cell is partly crystallised if its cations' strongest Bragg peak is over half a perfect crystal's. Glassy ones have 0.15 to 0.4 of it, and some lie between.", "The hybrid's gaps of these glasses can miss those of real films by about 2 eV either way. Silica's is 9.9 eV against a measured 8.9 (Afanas'ev and Stesmans, 2000), and MgO's barriers on GaN are 2.3 eV for holes and 0.1 for electrons, against a measured 1.2 and 2.8 (Supardan and colleagues, 2019)."], "against_photoemission": "This very pair wasn't compared. In the check's La₂O₃ on GaN, the barrier for holes is 0.97 eV below one group's measured value. This design may miss by another amount.", "quench_ps": 13.8, "partly_crystallised": false, "strongest_bragg_peak_of_the_cations": 0.483, "barriers_ev": {"electrons": 1.693, "holes": 0.593}, "r2scan_gap_at_one_k_point_ev": 2.278, "largest_force_left_ev_angstrom": 0.24, "structure_from_learned_potential": {"lattice_angstrom": [[9.567, 5.524, 0.0], [-9.567, 5.524, 0.0], [0.0, 0.0, 46.947]], "sites_fractional": [["Ga", 0.9989, 0.4964, 0.5987], ["Ga", 0.1702, 0.8323, 0.5992], ["Ga", 0.9967, 0.9959, 0.5979], ["Ga", 0.1708, 0.3369, 0.5995], ["Ga", 0.3357, 0.6649, 0.5979], ["Ga", 0.3277, 0.1663, 0.5996], ["Ga", 0.517, 0.4991, 0.5974], ["Ga", 0.6679, 0.8286, 0.5967], ["Ga", 0.5079, 0.9937, 0.5976], ["Ga", 0.6583, 0.3201, 0.5998], ["Ga", 0.8341, 0.6602, 0.5853], ["Ga", 0.8353, 0.1629, 0.5984], ["N", 0.1661, 0.6638, 0.5846], ["N", 0.3373, 0.0001, 0.586], ["N", 0.1624, 0.1647, 0.5848], ["N", 0.343, 0.499, 0.5853], ["N", 0.5013, 0.827, 0.5832], ["N", 0.4979, 0.3257, 0.5842], ["N", 0.6701, 0.6661, 0.5809], ["N", 0.833, 0.9965, 0.5836], ["N", 0.6695, 0.1627, 0.5837], ["N", 0.828, 0.4889, 0.584], ["N", 0.0032, 0.8311, 0.5836], ["N", 0.0027, 0.3327, 0.5848], ["Ga", 0.1668, 0.6664, 0.5429], ["Ga", 0.3347, 0.0009, 0.5434], ["Ga", 0.1668, 0.1674, 0.543], ["Ga", 0.3343, 0.4996, 0.5432], ["Ga", 0.4997, 0.8327, 0.5421], ["Ga", 0.4996, 0.3318, 0.5427], ["Ga", 0.6637, 0.6667, 0.54], ["Ga", 0.8333, 0.0001, 0.5424], ["Ga", 0.6671, 0.1658, 0.5426], ["Ga", 0.8325, 0.4939, 0.5413], ["Ga", 0.0041, 0.837, 0.5411], ["Ga", 0.0006, 0.3326, 0.543], ["N", 0.0, 0.5, 0.5287], ["N", 0.1667, 0.8333, 0.5287], ["N", 0.0, 0.0, 0.5287], ["N", 0.1667, 0.3333, 0.5287], ["N", 0.3333, 0.6667, 0.5287], ["N", 0.3333, 0.1667, 0.5287], ["N", 0.5, 0.5, 0.5287], ["N", 0.6667, 0.8333, 0.5287], ["N", 0.5, 0.0, 0.5287], ["N", 0.6667, 0.3333, 0.5287], ["N", 0.8333, 0.6667, 0.5287], ["N", 0.8333, 0.1667, 0.5287], ["Ga", 0.0, 0.5, 0.487], ["Ga", 0.1667, 0.8333, 0.487], ["Ga", 0.0, 0.0, 0.487], ["Ga", 0.1667, 0.3333, 0.487], ["Ga", 0.3333, 0.6667, 0.487], ["Ga", 0.3333, 0.1667, 0.487], ["Ga", 0.5, 0.5, 0.487], ["Ga", 0.6667, 0.8333, 0.487], ["Ga", 0.5, 0.0, 0.487], ["Ga", 0.6667, 0.3333, 0.487], ["Ga", 0.8333, 0.6667, 0.487], ["Ga", 0.8333, 0.1667, 0.487], ["N", 0.1667, 0.6667, 0.4734], ["N", 0.3333, 1.0, 0.4734], ["N", 0.1667, 0.1667, 0.4734], ["N", 0.3333, 0.5, 0.4734], ["N", 0.5, 0.8333, 0.4734], ["N", 0.5, 0.3333, 0.4734], ["N", 0.6667, 0.6667, 0.4734], ["N", 0.8333, 1.0, 0.4734], ["N", 0.6667, 0.1667, 0.4734], ["N", 0.8333, 0.5, 0.4734], ["N", 0.0, 0.8333, 0.4734], ["N", 1.0, 0.3333, 0.4734], ["Ga", 0.1667, 0.6667, 0.4317], ["Ga", 0.3333, 1.0, 0.4317], ["Ga", 0.1667, 0.1667, 0.4317], ["Ga", 0.3333, 0.5, 0.4317], ["Ga", 0.5, 0.8333, 0.4317], ["Ga", 0.5, 0.3333, 0.4317], ["Ga", 0.6667, 0.6667, 0.4317], ["Ga", 0.8333, 1.0, 0.4317], ["Ga", 0.6667, 0.1667, 0.4317], ["Ga", 0.8333, 0.5, 0.4317], ["Ga", 0.0, 0.8333, 0.4317], ["Ga", 1.0, 0.3333, 0.4317], ["N", 0.0, 0.5, 0.418], ["N", 0.1667, 0.8333, 0.418], ["N", 0.0, 0.0, 0.418], ["N", 0.1667, 0.3333, 0.418], ["N", 0.3333, 0.6667, 0.418], ["N", 0.3333, 0.1667, 0.418], ["N", 0.5, 0.5, 0.418], ["N", 0.6667, 0.8333, 0.418], ["N", 0.5, 0.0, 0.418], ["N", 0.6667, 0.3333, 0.418], ["N", 0.8333, 0.6667, 0.418], ["N", 0.8333, 0.1667, 0.418], ["Ga", 0.0, 0.5, 0.3764], ["Ga", 0.1667, 0.8333, 0.3764], ["Ga", 0.0, 0.0, 0.3764], ["Ga", 0.1667, 0.3333, 0.3764], ["Ga", 0.3333, 0.6667, 0.3764], ["Ga", 0.3333, 0.1667, 0.3764], ["Ga", 0.5, 0.5, 0.3764], ["Ga", 0.6667, 0.8333, 0.3764], ["Ga", 0.5, 0.0, 0.3764], ["Ga", 0.6667, 0.3333, 0.3764], ["Ga", 0.8333, 0.6667, 0.3764], ["Ga", 0.8333, 0.1667, 0.3764], ["N", 0.1667, 0.6667, 0.3627], ["N", 0.3333, 1.0, 0.3627], ["N", 0.1667, 0.1667, 0.3627], ["N", 0.3333, 0.5, 0.3627], ["N", 0.5, 0.8333, 0.3627], ["N", 0.5, 0.3333, 0.3627], ["N", 0.6667, 0.6667, 0.3627], ["N", 0.8333, 1.0, 0.3627], ["N", 0.6667, 0.1667, 0.3627], ["N", 0.8333, 0.5, 0.3627], ["N", 0.0, 0.8333, 0.3627], ["N", 1.0, 0.3333, 0.3627], ["H", 0.3333, 1.0, 0.341], ["H", 0.1667, 0.1667, 0.341], ["H", 0.3333, 0.5, 0.341], ["H", 0.5, 0.8333, 0.341], ["H", 0.6667, 0.6667, 0.341], ["H", 0.6667, 0.1667, 0.341], ["H", 0.8333, 0.5, 0.341], ["H", 0.0, 0.8333, 0.341], ["H", 1.0, 0.3333, 0.341], ["Ga", 1.0, 0.5013, 0.9992], ["Ga", 0.1653, 0.8313, 0.9961], ["Ga", 0.9978, 0.01, 0.9994], ["Ga", 0.1654, 0.3389, 0.999], ["Ga", 0.3353, 0.6662, 0.0004], ["Ga", 0.3254, 0.1631, 0.0011], ["Ga", 0.4983, 0.4943, 0.0018], ["Ga", 0.6658, 0.8323, 0.9982], ["Ga", 0.4978, 0.9976, 0.9993], ["Ga", 0.6614, 0.3282, 0.0086], ["Ga", 0.8321, 0.6678, 0.0082], ["Ga", 0.8336, 0.1739, 0.9977], ["N", 0.1662, 0.6684, 0.0128], ["N", 0.3285, 0.9971, 0.0126], ["N", 0.1645, 0.171, 0.014], ["N", 0.3354, 0.499, 0.0142], ["N", 0.5017, 0.8334, 0.0136], ["N", 0.4948, 0.3277, 0.0153], ["N", 0.6635, 0.6648, 0.0139], ["N", 0.8278, 0.0026, 0.0127], ["N", 0.6644, 0.1641, 0.0144], ["N", 0.8296, 0.4983, 0.0143], ["N", 0.9997, 0.8368, 0.012], ["N", 0.9977, 0.3361, 0.0136], ["Ga", 0.1673, 0.6676, 0.0546], ["Ga", 0.3329, 0.9991, 0.0546], ["Ga", 0.1662, 0.1679, 0.0553], ["Ga", 0.3323, 0.4996, 0.0555], ["Ga", 0.5003, 0.8332, 0.055], ["Ga", 0.4974, 0.3323, 0.057], ["Ga", 0.6642, 0.6673, 0.0564], ["Ga", 0.8323, 0.0005, 0.0545], ["Ga", 0.6667, 0.1633, 0.0562], ["Ga", 0.835, 0.4996, 0.0573], ["Ga", 0.0036, 0.8371, 0.0555], ["Ga", 0.9997, 0.3331, 0.0549], ["N", 0.0, 0.5, 0.069], ["N", 0.1667, 0.8333, 0.069], ["N", 0.0, 0.0, 0.069], ["N", 0.1667, 0.3333, 0.069], ["N", 0.3333, 0.6667, 0.069], ["N", 0.3333, 0.1667, 0.069], ["N", 0.5, 0.5, 0.069], ["N", 0.6667, 0.8333, 0.069], ["N", 0.5, 0.0, 0.069], ["N", 0.6667, 0.3333, 0.069], ["N", 0.8333, 0.6667, 0.069], ["N", 0.8333, 0.1667, 0.069], ["Ga", 0.0, 0.5, 0.1106], ["Ga", 0.1667, 0.8333, 0.1106], ["Ga", 0.0, 0.0, 0.1106], ["Ga", 0.1667, 0.3333, 0.1106], ["Ga", 0.3333, 0.6667, 0.1106], ["Ga", 0.3333, 0.1667, 0.1106], ["Ga", 0.5, 0.5, 0.1106], ["Ga", 0.6667, 0.8333, 0.1106], ["Ga", 0.5, 0.0, 0.1106], ["Ga", 0.6667, 0.3333, 0.1106], ["Ga", 0.8333, 0.6667, 0.1106], ["Ga", 0.8333, 0.1667, 0.1106], ["N", 0.1667, 0.6667, 0.1243], ["N", 0.3333, 1.0, 0.1243], ["N", 0.1667, 0.1667, 0.1243], ["N", 0.3333, 0.5, 0.1243], ["N", 0.5, 0.8333, 0.1243], ["N", 0.5, 0.3333, 0.1243], ["N", 0.6667, 0.6667, 0.1243], ["N", 0.8333, 1.0, 0.1243], ["N", 0.6667, 0.1667, 0.1243], ["N", 0.8333, 0.5, 0.1243], ["N", 0.0, 0.8333, 0.1243], ["N", 1.0, 0.3333, 0.1243], ["Ga", 0.1667, 0.6667, 0.166], ["Ga", 0.3333, 1.0, 0.166], ["Ga", 0.1667, 0.1667, 0.166], ["Ga", 0.3333, 0.5, 0.166], ["Ga", 0.5, 0.8333, 0.166], ["Ga", 0.5, 0.3333, 0.166], ["Ga", 0.6667, 0.6667, 0.166], ["Ga", 0.8333, 1.0, 0.166], ["Ga", 0.6667, 0.1667, 0.166], ["Ga", 0.8333, 0.5, 0.166], ["Ga", 0.0, 0.8333, 0.166], ["Ga", 1.0, 0.3333, 0.166], ["N", 0.0, 0.5, 0.1796], ["N", 0.1667, 0.8333, 0.1796], ["N", 0.0, 0.0, 0.1796], ["N", 0.1667, 0.3333, 0.1796], ["N", 0.3333, 0.6667, 0.1796], ["N", 0.3333, 0.1667, 0.1796], ["N", 0.5, 0.5, 0.1796], ["N", 0.6667, 0.8333, 0.1796], ["N", 0.5, 0.0, 0.1796], ["N", 0.6667, 0.3333, 0.1796], ["N", 0.8333, 0.6667, 0.1796], ["N", 0.8333, 0.1667, 0.1796], ["Ga", 0.0, 0.5, 0.2213], ["Ga", 0.1667, 0.8333, 0.2213], ["Ga", 0.0, 0.0, 0.2213], ["Ga", 0.1667, 0.3333, 0.2213], ["Ga", 0.3333, 0.6667, 0.2213], ["Ga", 0.3333, 0.1667, 0.2213], ["Ga", 0.5, 0.5, 0.2213], ["Ga", 0.6667, 0.8333, 0.2213], ["Ga", 0.5, 0.0, 0.2213], ["Ga", 0.6667, 0.3333, 0.2213], ["Ga", 0.8333, 0.6667, 0.2213], ["Ga", 0.8333, 0.1667, 0.2213], ["N", 0.1667, 0.6667, 0.2349], ["N", 0.3333, 1.0, 0.2349], ["N", 0.1667, 0.1667, 0.2349], ["N", 0.3333, 0.5, 0.2349], ["N", 0.5, 0.8333, 0.2349], ["N", 0.5, 0.3333, 0.2349], ["N", 0.6667, 0.6667, 0.2349], ["N", 0.8333, 1.0, 0.2349], ["N", 0.6667, 0.1667, 0.2349], ["N", 0.8333, 0.5, 0.2349], ["N", 0.0, 0.8333, 0.2349], ["N", 1.0, 0.3333, 0.2349], ["H", 0.3333, 1.0, 0.2566], ["H", 0.1667, 0.1667, 0.2566], ["H", 0.3333, 0.5, 0.2566], ["H", 0.5, 0.8333, 0.2566], ["H", 0.6667, 0.6667, 0.2566], ["H", 0.6667, 0.1667, 0.2566], ["H", 0.8333, 0.5, 0.2566], ["H", 0.0, 0.8333, 0.2566], ["H", 1.0, 0.3333, 0.2566], ["O", 0.3295, 0.6598, 0.637], ["O", 0.3117, 0.2569, 0.7628], ["O", 0.83, 0.3375, 0.8356], ["La", 0.6886, 0.9431, 0.6679], ["O", 0.5552, 0.6627, 0.8824], ["O", 0.3434, 0.2739, 0.8282], ["La", 0.1879, 0.0453, 0.86], ["O", 0.3825, 0.3552, 0.9175], ["O", 0.5072, 0.604, 0.8135], ["La", 0.9509, 0.8486, 0.9324], ["La", 0.1685, 0.5929, 0.9296], ["La", 0.4221, 0.8165, 0.7281], ["O", 0.05, 0.2558, 0.7533], ["O", 0.864, 0.9792, 0.9041], ["La", 0.3739, 0.1823, 0.7231], ["O", 0.3709, 0.7332, 0.793], ["O", 0.8905, 0.1446, 0.6935], ["O", 0.5263, 0.466, 0.9632], ["O", 0.6636, 0.9679, 0.7487], ["La", 0.1259, 0.1949, 0.7978], ["O", 0.1218, 0.043, 0.7123], ["O", 0.1289, 0.7841, 0.7695], ["O", 0.9772, 0.526, 0.9616], ["O", 0.9063, 0.9908, 0.7857], ["O", 0.8384, 0.1528, 0.6374], ["La", 0.821, 0.0271, 0.8591], ["La", 0.056, 0.4225, 0.8607], ["O", 0.2294, 0.4608, 0.899], ["La", 0.8, 0.4087, 0.9295], ["O", 0.3354, 0.3503, 0.6968], ["O", 0.1544, 0.9941, 0.8082], ["O", 0.2046, 0.606, 0.7318], ["O", 0.9411, 0.6441, 0.6882], ["O", 0.1623, 0.8316, 0.6384], ["Si", 0.356, 0.5943, 0.8096], ["O", 0.5011, 0.583, 0.7539], ["La", 0.6529, 0.8516, 0.7942], ["Si", 0.4514, 0.3199, 0.9441], ["La", 0.7564, 0.6412, 0.8657], ["La", 0.5922, 0.2011, 0.8577], ["O", 0.1558, 0.8373, 0.9569], ["O", 0.6506, 0.0553, 0.8859], ["O", 0.8543, 0.7599, 0.7495], ["O", 0.8051, 0.8203, 0.6905], ["O", 0.1632, 0.3668, 0.961], ["O", 0.5999, 0.4101, 0.867], ["O", 0.302, 0.5771, 0.8425], ["La", 0.0626, 0.8123, 0.7212], ["O", 0.071, 0.6177, 0.8249], ["O", 0.1865, 0.3554, 0.639], ["La", 0.3909, 0.4264, 0.8668], ["O", 0.5996, 0.1582, 0.6976], ["O", 0.9963, 0.0349, 0.9613], ["O", 0.2739, 0.8647, 0.8436], ["La", 0.3505, 0.0016, 0.9283], ["Si", 0.7744, 0.3806, 0.8072], ["La", 0.6626, 0.6194, 0.7223], ["La", 0.9081, 0.0333, 0.7343], ["O", 0.3888, 0.0863, 0.8805], ["O", 0.8178, 0.6213, 0.9125], ["O", 0.4368, 0.0384, 0.7525], ["La", 0.107, 0.2199, 0.9261], ["O", 0.9758, 0.4981, 0.6376], ["Si", 0.1202, 0.7298, 0.8508], ["O", 0.9413, 0.3657, 0.9028], ["La", 0.4911, 0.6273, 0.9312], ["O", 0.2886, 0.8757, 0.6977], ["O", 0.3031, 0.1647, 0.6387], ["O", 0.8571, 0.3792, 0.7785], ["O", 0.771, 0.5275, 0.8096], ["O", 0.3263, 0.1883, 0.9617], ["La", 0.417, 0.0635, 0.6593], ["O", 0.5867, 0.5221, 0.6346], ["O", 0.6054, 0.9622, 0.8288], ["O", 0.7903, 0.8296, 0.834], ["La", 0.5132, 0.4085, 0.789], ["O", 0.8195, 0.2022, 0.9597], ["La", 0.2627, 0.4253, 0.7363], ["La", 0.1629, 0.6658, 0.6649], ["O", 0.4096, 0.8034, 0.9134], ["O", 0.5017, 0.7136, 0.6961], ["La", 0.939, 0.7972, 0.7983], ["O", 0.1434, 0.0185, 0.909], ["La", 0.4153, 0.5286, 0.6586], ["La", 0.8133, 0.3065, 0.6658], ["O", 0.3461, 0.6537, 0.9622], ["O", 0.0619, 0.1996, 0.8515], ["La", 0.6919, 0.0078, 0.9331], ["O", 0.6097, 0.2533, 0.8027], ["O", 0.9779, 0.9652, 0.6369], ["O", 0.674, 0.8074, 0.9591], ["O", 0.5072, 0.0014, 0.961], ["La", 0.6745, 0.1978, 0.746], ["La", 0.0982, 0.1573, 0.6652], ["La", 0.0901, 0.5577, 0.7757], ["O", 0.5942, 0.3678, 0.7414], ["La", 0.8502, 0.7321, 0.6516], ["O", 0.6776, 0.7993, 0.6348], ["La", 0.4429, 0.8063, 0.8673], ["La", 0.3291, 0.9467, 0.795], ["O", 0.5571, 0.2664, 0.9351], ["O", 0.0122, 0.7891, 0.854], ["O", 0.1358, 0.6616, 0.8802], ["O", 0.2372, 0.4598, 0.7921], ["O", 0.5235, 0.9708, 0.6365], ["O", 0.6376, 0.2773, 0.638]]}, "structure_after_r2scan": {"lattice_angstrom": [[9.567, 5.524, 0.0], [-9.567, 5.524, 0.0], [0.0, 0.0, 46.947]], "sites_fractional": [["Ga", 0.0024, 0.4994, 0.5994], ["Ga", 0.1658, 0.8317, 0.5989], ["Ga", 0.9957, 0.9988, 0.5979], ["Ga", 0.1726, 0.3392, 0.5997], ["Ga", 0.3349, 0.6663, 0.5975], ["Ga", 0.3279, 0.1647, 0.5998], ["Ga", 0.5131, 0.4963, 0.5971], ["Ga", 0.667, 0.8273, 0.5967], ["Ga", 0.5065, 0.9942, 0.5984], ["Ga", 0.662, 0.3238, 0.5999], ["Ga", 0.8323, 0.6608, 0.5856], ["Ga", 0.8349, 0.1653, 0.5981], ["N", 0.1664, 0.6658, 0.5842], ["N", 0.3354, 0.9983, 0.586], ["N", 0.1635, 0.1661, 0.5849], ["N", 0.3426, 0.5007, 0.5848], ["N", 0.5018, 0.829, 0.5833], ["N", 0.4984, 0.3245, 0.5841], ["N", 0.6678, 0.6647, 0.5808], ["N", 0.8313, 0.9973, 0.5835], ["N", 0.6683, 0.1635, 0.5838], ["N", 0.831, 0.4918, 0.5842], ["N", 0.0003, 0.8329, 0.5833], ["N", 0.0041, 0.3348, 0.5848], ["Ga", 0.1667, 0.6666, 0.5429], ["Ga", 0.3347, 0.0007, 0.5437], ["Ga", 0.167, 0.1678, 0.5433], ["Ga", 0.3342, 0.4999, 0.5432], ["Ga", 0.4998, 0.8332, 0.5423], ["Ga", 0.4996, 0.3314, 0.5429], ["Ga", 0.6636, 0.6667, 0.5402], ["Ga", 0.833, 0.0002, 0.5425], ["Ga", 0.6667, 0.1657, 0.5429], ["Ga", 0.8329, 0.4942, 0.5417], ["Ga", 0.0036, 0.8371, 0.5413], ["Ga", 0.001, 0.3332, 0.5433], ["N", 0.0, 0.5, 0.5287], ["N", 0.1667, 0.8333, 0.5287], ["N", 0.0, 0.0, 0.5287], ["N", 0.1667, 0.3333, 0.5287], ["N", 0.3333, 0.6667, 0.5287], ["N", 0.3333, 0.1667, 0.5287], ["N", 0.5, 0.5, 0.5287], ["N", 0.6667, 0.8333, 0.5287], ["N", 0.5, 0.0, 0.5287], ["N", 0.6667, 0.3333, 0.5287], ["N", 0.8333, 0.6667, 0.5287], ["N", 0.8333, 0.1667, 0.5287], ["Ga", 0.0, 0.5, 0.487], ["Ga", 0.1667, 0.8333, 0.487], ["Ga", 0.0, 0.0, 0.487], ["Ga", 0.1667, 0.3333, 0.487], ["Ga", 0.3333, 0.6667, 0.487], ["Ga", 0.3333, 0.1667, 0.487], ["Ga", 0.5, 0.5, 0.487], ["Ga", 0.6667, 0.8333, 0.487], ["Ga", 0.5, 0.0, 0.487], ["Ga", 0.6667, 0.3333, 0.487], ["Ga", 0.8333, 0.6667, 0.487], ["Ga", 0.8333, 0.1667, 0.487], ["N", 0.1667, 0.6667, 0.4734], ["N", 0.3333, 1.0, 0.4734], ["N", 0.1667, 0.1667, 0.4734], ["N", 0.3333, 0.5, 0.4734], ["N", 0.5, 0.8333, 0.4734], ["N", 0.5, 0.3333, 0.4734], ["N", 0.6667, 0.6667, 0.4734], ["N", 0.8333, 1.0, 0.4734], ["N", 0.6667, 0.1667, 0.4734], ["N", 0.8333, 0.5, 0.4734], ["N", 0.0, 0.8333, 0.4734], ["N", 1.0, 0.3333, 0.4734], ["Ga", 0.1667, 0.6667, 0.4317], ["Ga", 0.3333, 1.0, 0.4317], ["Ga", 0.1667, 0.1667, 0.4317], ["Ga", 0.3333, 0.5, 0.4317], ["Ga", 0.5, 0.8333, 0.4317], ["Ga", 0.5, 0.3333, 0.4317], ["Ga", 0.6667, 0.6667, 0.4317], ["Ga", 0.8333, 1.0, 0.4317], ["Ga", 0.6667, 0.1667, 0.4317], ["Ga", 0.8333, 0.5, 0.4317], ["Ga", 0.0, 0.8333, 0.4317], ["Ga", 1.0, 0.3333, 0.4317], ["N", 0.0, 0.5, 0.418], ["N", 0.1667, 0.8333, 0.418], ["N", 0.0, 0.0, 0.418], ["N", 0.1667, 0.3333, 0.418], ["N", 0.3333, 0.6667, 0.418], ["N", 0.3333, 0.1667, 0.418], ["N", 0.5, 0.5, 0.418], ["N", 0.6667, 0.8333, 0.418], ["N", 0.5, 0.0, 0.418], ["N", 0.6667, 0.3333, 0.418], ["N", 0.8333, 0.6667, 0.418], ["N", 0.8333, 0.1667, 0.418], ["Ga", 0.0, 0.5, 0.3764], ["Ga", 0.1667, 0.8333, 0.3764], ["Ga", 0.0, 0.0, 0.3764], ["Ga", 0.1667, 0.3333, 0.3764], ["Ga", 0.3333, 0.6667, 0.3764], ["Ga", 0.3333, 0.1667, 0.3764], ["Ga", 0.5, 0.5, 0.3764], ["Ga", 0.6667, 0.8333, 0.3764], ["Ga", 0.5, 0.0, 0.3764], ["Ga", 0.6667, 0.3333, 0.3764], ["Ga", 0.8333, 0.6667, 0.3764], ["Ga", 0.8333, 0.1667, 0.3764], ["N", 0.1667, 0.6667, 0.3627], ["N", 0.3333, 1.0, 0.3627], ["N", 0.1667, 0.1667, 0.3627], ["N", 0.3333, 0.5, 0.3627], ["N", 0.5, 0.8333, 0.3627], ["N", 0.5, 0.3333, 0.3627], ["N", 0.6667, 0.6667, 0.3627], ["N", 0.8333, 1.0, 0.3627], ["N", 0.6667, 0.1667, 0.3627], ["N", 0.8333, 0.5, 0.3627], ["N", 0.0, 0.8333, 0.3627], ["N", 1.0, 0.3333, 0.3627], ["H", 0.3333, 1.0, 0.341], ["H", 0.1667, 0.1667, 0.341], ["H", 0.3333, 0.5, 0.341], ["H", 0.5, 0.8333, 0.341], ["H", 0.6667, 0.6667, 0.341], ["H", 0.6667, 0.1667, 0.341], ["H", 0.8333, 0.5, 0.341], ["H", 0.0, 0.8333, 0.341], ["H", 1.0, 0.3333, 0.341], ["Ga", 0.9997, 0.5023, 0.9984], ["Ga", 0.1663, 0.8344, 0.9956], ["Ga", 0.9991, 0.0125, 0.999], ["Ga", 0.1683, 0.3419, 0.9995], ["Ga", 0.3353, 0.6699, 0.9997], ["Ga", 0.3275, 0.1675, 0.0007], ["Ga", 0.5001, 0.499, 0.0016], ["Ga", 0.6675, 0.8358, 0.9981], ["Ga", 0.4993, 0.0019, 0.9996], ["Ga", 0.6632, 0.3305, 0.0074], ["Ga", 0.833, 0.6689, 0.0071], ["Ga", 0.8367, 0.1762, 0.9975], ["N", 0.1657, 0.6703, 0.0126], ["N", 0.329, 0.0005, 0.0127], ["N", 0.1661, 0.1732, 0.0142], ["N", 0.338, 0.5045, 0.0143], ["N", 0.5025, 0.8368, 0.0135], ["N", 0.4974, 0.3317, 0.015], ["N", 0.6657, 0.668, 0.014], ["N", 0.8301, 0.0051, 0.013], ["N", 0.6679, 0.1678, 0.0145], ["N", 0.8306, 0.5003, 0.0145], ["N", 0.0005, 0.8389, 0.0119], ["N", 0.9998, 0.339, 0.0137], ["Ga", 0.167, 0.6677, 0.0542], ["Ga", 0.3326, 0.9994, 0.0544], ["Ga", 0.1663, 0.1681, 0.0552], ["Ga", 0.3327, 0.5005, 0.0553], ["Ga", 0.5004, 0.8335, 0.0547], ["Ga", 0.4978, 0.3326, 0.0565], ["Ga", 0.6648, 0.6676, 0.056], ["Ga", 0.8325, 0.0009, 0.0543], ["Ga", 0.6673, 0.1642, 0.0559], ["Ga", 0.8349, 0.4999, 0.0568], ["Ga", 0.0034, 0.8371, 0.055], ["Ga", 0.9998, 0.3335, 0.0547], ["N", 0.0, 0.5, 0.069], ["N", 0.1667, 0.8333, 0.069], ["N", 0.0, 0.0, 0.069], ["N", 0.1667, 0.3333, 0.069], ["N", 0.3333, 0.6667, 0.069], ["N", 0.3333, 0.1667, 0.069], ["N", 0.5, 0.5, 0.069], ["N", 0.6667, 0.8333, 0.069], ["N", 0.5, 0.0, 0.069], ["N", 0.6667, 0.3333, 0.069], ["N", 0.8333, 0.6667, 0.069], ["N", 0.8333, 0.1667, 0.069], ["Ga", 0.0, 0.5, 0.1106], ["Ga", 0.1667, 0.8333, 0.1106], ["Ga", 0.0, 0.0, 0.1106], ["Ga", 0.1667, 0.3333, 0.1106], ["Ga", 0.3333, 0.6667, 0.1106], ["Ga", 0.3333, 0.1667, 0.1106], ["Ga", 0.5, 0.5, 0.1106], ["Ga", 0.6667, 0.8333, 0.1106], ["Ga", 0.5, 0.0, 0.1106], ["Ga", 0.6667, 0.3333, 0.1106], ["Ga", 0.8333, 0.6667, 0.1106], ["Ga", 0.8333, 0.1667, 0.1106], ["N", 0.1667, 0.6667, 0.1243], ["N", 0.3333, 1.0, 0.1243], ["N", 0.1667, 0.1667, 0.1243], ["N", 0.3333, 0.5, 0.1243], ["N", 0.5, 0.8333, 0.1243], ["N", 0.5, 0.3333, 0.1243], ["N", 0.6667, 0.6667, 0.1243], ["N", 0.8333, 1.0, 0.1243], ["N", 0.6667, 0.1667, 0.1243], ["N", 0.8333, 0.5, 0.1243], ["N", 0.0, 0.8333, 0.1243], ["N", 1.0, 0.3333, 0.1243], ["Ga", 0.1667, 0.6667, 0.166], ["Ga", 0.3333, 1.0, 0.166], ["Ga", 0.1667, 0.1667, 0.166], ["Ga", 0.3333, 0.5, 0.166], ["Ga", 0.5, 0.8333, 0.166], ["Ga", 0.5, 0.3333, 0.166], ["Ga", 0.6667, 0.6667, 0.166], ["Ga", 0.8333, 1.0, 0.166], ["Ga", 0.6667, 0.1667, 0.166], ["Ga", 0.8333, 0.5, 0.166], ["Ga", 0.0, 0.8333, 0.166], ["Ga", 1.0, 0.3333, 0.166], ["N", 0.0, 0.5, 0.1796], ["N", 0.1667, 0.8333, 0.1796], ["N", 0.0, 0.0, 0.1796], ["N", 0.1667, 0.3333, 0.1796], ["N", 0.3333, 0.6667, 0.1796], ["N", 0.3333, 0.1667, 0.1796], ["N", 0.5, 0.5, 0.1796], ["N", 0.6667, 0.8333, 0.1796], ["N", 0.5, 0.0, 0.1796], ["N", 0.6667, 0.3333, 0.1796], ["N", 0.8333, 0.6667, 0.1796], ["N", 0.8333, 0.1667, 0.1796], ["Ga", 0.0, 0.5, 0.2213], ["Ga", 0.1667, 0.8333, 0.2213], ["Ga", 0.0, 0.0, 0.2213], ["Ga", 0.1667, 0.3333, 0.2213], ["Ga", 0.3333, 0.6667, 0.2213], ["Ga", 0.3333, 0.1667, 0.2213], ["Ga", 0.5, 0.5, 0.2213], ["Ga", 0.6667, 0.8333, 0.2213], ["Ga", 0.5, 0.0, 0.2213], ["Ga", 0.6667, 0.3333, 0.2213], ["Ga", 0.8333, 0.6667, 0.2213], ["Ga", 0.8333, 0.1667, 0.2213], ["N", 0.1667, 0.6667, 0.2349], ["N", 0.3333, 1.0, 0.2349], ["N", 0.1667, 0.1667, 0.2349], ["N", 0.3333, 0.5, 0.2349], ["N", 0.5, 0.8333, 0.2349], ["N", 0.5, 0.3333, 0.2349], ["N", 0.6667, 0.6667, 0.2349], ["N", 0.8333, 1.0, 0.2349], ["N", 0.6667, 0.1667, 0.2349], ["N", 0.8333, 0.5, 0.2349], ["N", 0.0, 0.8333, 0.2349], ["N", 1.0, 0.3333, 0.2349], ["H", 0.3333, 1.0, 0.2566], ["H", 0.1667, 0.1667, 0.2566], ["H", 0.3333, 0.5, 0.2566], ["H", 0.5, 0.8333, 0.2566], ["H", 0.6667, 0.6667, 0.2566], ["H", 0.6667, 0.1667, 0.2566], ["H", 0.8333, 0.5, 0.2566], ["H", 0.0, 0.8333, 0.2566], ["H", 1.0, 0.3333, 0.2566], ["O", 0.3292, 0.6673, 0.6363], ["O", 0.3168, 0.2794, 0.7633], ["O", 0.8438, 0.3765, 0.8375], ["La", 0.7105, 0.9521, 0.6664], ["O", 0.5723, 0.6793, 0.8825], ["O", 0.3487, 0.2959, 0.8276], ["La", 0.2003, 0.0712, 0.8602], ["O", 0.3745, 0.3638, 0.9172], ["O", 0.5159, 0.6314, 0.813], ["La", 0.954, 0.8563, 0.9303], ["La", 0.1663, 0.6279, 0.9295], ["La", 0.4374, 0.8448, 0.7287], ["O", 0.0524, 0.2826, 0.7536], ["O", 0.8576, 0.9821, 0.9049], ["La", 0.3865, 0.2114, 0.7237], ["O", 0.3811, 0.7626, 0.7932], ["O", 0.9087, 0.1627, 0.6925], ["O", 0.5238, 0.4786, 0.9629], ["O", 0.6741, 0.9979, 0.7505], ["La", 0.1333, 0.223, 0.798], ["O", 0.1339, 0.0717, 0.7127], ["O", 0.139, 0.8154, 0.7682], ["O", 0.9671, 0.5255, 0.9616], ["O", 0.9103, 0.0233, 0.7878], ["O", 0.8428, 0.1608, 0.6368], ["La", 0.834, 0.0522, 0.8614], ["La", 0.0684, 0.4508, 0.861], ["O", 0.286, 0.5462, 0.8991], ["La", 0.8055, 0.3975, 0.926], ["O", 0.3567, 0.3816, 0.6972], ["O", 0.1571, 0.0219, 0.8084], ["O", 0.2164, 0.6316, 0.7297], ["O", 0.9608, 0.659, 0.6882], ["O", 0.1288, 0.8198, 0.6372], ["Si", 0.3645, 0.6194, 0.8081], ["O", 0.5042, 0.6119, 0.7533], ["La", 0.6614, 0.886, 0.7967], ["Si", 0.4496, 0.3338, 0.9436], ["La", 0.7652, 0.6554, 0.865], ["La", 0.6016, 0.2141, 0.857], ["O", 0.1587, 0.8427, 0.9564], ["O", 0.7183, 0.1556, 0.8915], ["O", 0.8618, 0.7934, 0.7502], ["O", 0.8297, 0.834, 0.69], ["O", 0.1749, 0.3756, 0.962], ["O", 0.6029, 0.4253, 0.8658], ["O", 0.3025, 0.5904, 0.8407], ["La", 0.0667, 0.8396, 0.7204], ["O", 0.079, 0.6453, 0.8242], ["O", 0.1989, 0.3631, 0.6386], ["La", 0.4002, 0.4459, 0.8666], ["O", 0.6266, 0.1995, 0.6994], ["O", 0.0014, 0.0406, 0.9611], ["O", 0.2844, 0.8934, 0.8422], ["La", 0.3589, 0.0257, 0.928], ["Si", 0.7878, 0.4183, 0.8088], ["La", 0.6688, 0.6426, 0.7233], ["La", 0.9143, 0.0595, 0.7357], ["O", 0.3985, 0.1046, 0.881], ["O", 0.8492, 0.6243, 0.9104], ["O", 0.4519, 0.0709, 0.753], ["La", 0.0932, 0.2302, 0.9274], ["O", 0.9911, 0.5083, 0.6382], ["Si", 0.1306, 0.7595, 0.8496], ["O", 0.0003, 0.4022, 0.9072], ["La", 0.4824, 0.6337, 0.9304], ["O", 0.3045, 0.9076, 0.6972], ["O", 0.3079, 0.161, 0.6388], ["O", 0.8713, 0.4204, 0.7799], ["O", 0.7776, 0.5612, 0.8114], ["O", 0.3303, 0.1999, 0.9618], ["La", 0.4525, 0.101, 0.6615], ["O", 0.5757, 0.5129, 0.634], ["O", 0.6164, 0.9903, 0.8354], ["O", 0.7963, 0.8533, 0.8346], ["La", 0.5198, 0.4335, 0.7895], ["O", 0.8323, 0.204, 0.9593], ["La", 0.2686, 0.4483, 0.7359], ["La", 0.1787, 0.6911, 0.6663], ["O", 0.4422, 0.8583, 0.9128], ["O", 0.5229, 0.7495, 0.6956], ["La", 0.9438, 0.8257, 0.7987], ["O", 0.1439, 0.0341, 0.9086], ["La", 0.4303, 0.5528, 0.6586], ["La", 0.8378, 0.3224, 0.6669], ["O", 0.3427, 0.6741, 0.9614], ["O", 0.0766, 0.2322, 0.8551], ["La", 0.684, 0.0107, 0.9327], ["O", 0.6261, 0.2856, 0.8032], ["O", 0.9744, 0.9755, 0.6368], ["O", 0.6746, 0.8139, 0.9595], ["O", 0.5141, 0.0261, 0.962], ["La", 0.6899, 0.233, 0.7482], ["La", 0.1107, 0.1666, 0.6654], ["La", 0.1032, 0.5907, 0.7746], ["O", 0.6045, 0.4004, 0.743], ["La", 0.8739, 0.741, 0.6514], ["O", 0.6732, 0.7914, 0.6346], ["La", 0.4328, 0.8041, 0.8674], ["La", 0.3321, 0.9788, 0.7941], ["O", 0.5604, 0.2869, 0.9345], ["O", 0.0225, 0.8173, 0.8539], ["O", 0.1546, 0.6944, 0.8788], ["O", 0.2473, 0.4875, 0.7899], ["O", 0.524, 0.9783, 0.6372], ["O", 0.6582, 0.2932, 0.6382]]}, "definitions": "The barrier for holes is the channel's valence edge less the insulator's, and that for electrons is the insulator's conduction edge less the channel's. By our own rule, the glass's valence edge passes over one filled level for every 20 anions, which in oxides usually puts it 0.2 to 0.7 eV under the highest, and with nitrogen can put it further. Its conduction edge passes over up to as many empty levels that are spread over fewer than ten atoms.", "run_times": ["r²SCAN and HSE06 on the channel's crystal (4 atoms): 11 s on 16 vCPUs (Intel Xeon).", "melt, quench and vibrations of the glass with PET-MAD, 6 runs (97 atoms): 786 to 857 s each on 4 vCPUs (Intel Xeon).", "r²SCAN relaxation of the glass in the DFT code, 6 runs (97 atoms): 129 to 767 s each on 16 vCPUs (AMD EPYC, Intel Xeon).", "levels of the glass in the DFT code, once with HSE06 and twice with dielectric-dependent PBE0, 6 runs (97 atoms): 252 to 488 s each on 16 vCPUs (AMD EPYC, Intel Xeon).", "melt and quench of the insulator on the channel with PET-MAD, 10 runs (274 atoms): 619 to 1,466 s each on 16 vCPUs (AMD EPYC, Intel Xeon).", "r²SCAN relaxation of the stack in the DFT code, 10 runs (364 atoms): 584 to 950 s each on 16 vCPUs (AMD EPYC, Intel Xeon)."]}